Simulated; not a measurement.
{"formula": "Rb2K2Sb2O5", "space_group": "Cm", "property": "spin–orbit splittings at the band edges", "method": {"name": "r²SCAN with spin–orbit coupling", "program": "dft", "known_error": "In our tests on 11 semiconductors with no atom heavier than tellurium, r²SCAN's split-off energies were typically 5% under the measured ones (in Carrier and Wei, arXiv:cond-mat/0403409), while its gaps are usually too narrow, and its spin splittings have had only one test against measurement (Sakano et al., arXiv:1205.3005)."}, "notes": ["The bands, and so the gap, were made self-consistent with spin–orbit coupling, with no atom moved.", "Coordinates of k are in the reciprocal axes of the conventional cell.", "The remaining notes are on the crystal's structure and ground state.", "The gap in r²SCAN is typically 20 to 30% too narrow, by our tests."], "structure": {"cell": {"a": 9.935, "b": 6.543, "c": 7.689, "beta": 97.77}, "sites": [["Rb", "2a", 0, 0, 0], ["Rb", "2a", 0.3282, 0, 0.3594], ["K", "2a", -0.003, 0, 0.5054], ["K", "2a", 0.6607, 0, 0.6454], ["Sb", "2a", 0.3579, 0, 0.8433], ["Sb", "2a", 0.6617, 0, 0.1909], ["O", "2a", 0.5545, 0, 0.9512], ["O", "4b", 0.0803, 0.2756, 0.2969], ["O", "4b", 0.3745, 0.2265, 0.6907]], "relaxed_in": "r²SCAN", "starting_structure": "a calculated one from the Open Quantum Materials Database"}, "values": {"r²SCAN_gap_without_the_coupling_eV": 3.44, "r²SCAN_gap_with_the_coupling_eV": 3.41, "valence_top_at": "Γ", "conduction_bottom_at": "near k = (0.27, 0.3, −0.48)", "valence_spin_splitting_meV": 0, "valence_spin_splitting_coefficient_α_eV_Å": "under 0.05", "conduction_spin_splitting_meV": 41}, "ground_state": {"method": "r²SCAN", "program": "dft", "energy_above_hull_meV_per_atom": 14, "magnetic_order": "none"}, "notes_on_the_results": {"notes": ["Without the coupling, neither edge is a threefold level that lies clear of the other bands, so no split-off energy is given.", "Spins at the valence edge: the band's two branches lie within 1 meV of each other. Near Γ they have no splitting that is linear in k, or one with a coefficient under 0.05 eV Å. The fit gives about 0.016, which is too small to be resolved here.", "Spins at the conduction edge: the band's two branches lie 41 meV apart. The edge is a valley away from the k-points at which time reversal makes them meet, so it has no linear coefficient. Of such points the band comes nearest to the edge at Γ, 69 meV higher, near which its branches part by 2αk, with α of 0.08 eV Å along [0 1 0], 0.05 roughly along [1 0 1], and next to nothing at right angles to both."]}, "run_times": {"this_property": ["r²SCAN+SOC single point with band energies (11 atoms, 36 k-points, with a search for the band edges over many further k-points): 52 s on 16 vCPUs (AMD EPYC)."]}}